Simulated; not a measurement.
{"formula": "K2MgCdSb2", "space_group": "P-4m2", "property": "effective masses", "method": {"name": "r²SCAN+rVV10 without spin–orbit coupling or phonons, as the bare bands' conductivity masses, averaged over each edge's carriers at 300 K", "program": "The DFT code and BoltzTraP2 26.3.1", "known_error": "In our tests against HSE06 with spin–orbit coupling, r²SCAN's mean masses were 8% off for the electrons of 12 semiconductors and 13% off for the holes of nine, which were mostly too light."}, "notes": ["A carrier's mass is the harmonic mean over directions.", "The distance to the next band is the least at one k-point, among the states within 0.1 eV of the edge.", "Spin–orbit coupling on its heavy atoms can change the masses markedly.", "Spin–orbit coupling splits a degenerate valence top, and can make the holes' density-of-states mass lighter.", "Values are capped at 50 mₑ. A heavier mass is only rough, and the interpolation's noise can make it far too light.", "The remaining notes are on the crystal's structure and ground state.", "Without spin–orbit coupling, a narrow gap in r²SCAN+rVV10 of a compound of Sb, Te, Hg or Tl can be too wide as well as too narrow.", "With spin–orbit coupling a gap in r²SCAN+rVV10 is usually too narrow, so it needn't be nearer the real one than the gap without."], "structure": {"cell": {"a": 4.774, "c": 8.237}, "sites": [["K", "2g", 0, 0.5, 0.3488], ["Mg", "1a", 0, 0, 0], ["Cd", "1b", 0.5, 0.5, 0], ["Sb", "2g", 0, 0.5, 0.7926]], "relaxed_in": "r²SCAN+rVV10", "starting_structure": "a calculated one from the Open Quantum Materials Database"}, "values": {"electron_mass_mₑ": 0.19, "electron_masses_by_direction_mₑ": {"in the ab plane": 0.14, "along c": 0.55}, "electron_density_of_states_mass_mₑ": 0.2, "effective_density_of_conduction_states_at_300_K_per_cm3": 2.3e+18, "conduction_bottom_at": "Γ", "distance_to_the_next_conduction_band_eV": 0.76, "hole_mass_mₑ": 0.47, "hole_masses_by_direction_mₑ": {"in the ab plane": 0.31, "along c": "over 50"}, "hole_density_of_states_mass_mₑ": 3.4, "effective_density_of_valence_states_at_300_K_per_cm3": 1.6e+20, "valence_top_at": "Z", "distance_to_the_next_valence_band_eV": 0.0}, "ground_state": {"method": "r²SCAN+rVV10", "program": "dft", "energy_above_hull_meV_per_atom": 0, "magnetic_order": "none"}, "notes_on_the_results": {"notes": ["The valence band comes within 0.02 eV of its top at Γ too.", "Holes, whose edge lies at Z: 0.31 mₑ in the ab plane and over 130 along c, with a harmonic mean of 0.47. Their band comes within 0.02 eV of that edge at Γ, where the gap counts as direct. Their density-of-states mass, with all bands and valleys, is 3.37 mₑ. Two bands meet at the edge, to within 5 meV."]}, "run_times": {"this_property": ["r²SCAN+rVV10 single point with band energies, 3 runs (6 atoms, 128 k-points): from 5 s (bands at 1 k-point) to 32 s (bands at 111 k-points) on 4 vCPUs, summing to 56 s.", "r²SCAN+rVV10 single point with band energies, 4 runs (6 atoms, 128 k-points): from 8 s (bands at 249 k-points) to 11 s (bands at 320 k-points) on 16 vCPUs (Intel Xeon), summing to 38 s.", "BoltzTraP2, band interpolation and Boltzmann transport (6 atoms, 4 bands, 626 irreducible k-points): 16 s on 4 vCPUs (Intel Xeon).", "Together these used 15 vCPU-minutes."]}}